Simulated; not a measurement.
{"material": "amorphous SiO₂/largely crystalline HfO₂ with an oxide layer of 75% Pm and 25% Ce", "family": "dipole layers between amorphous silica and largely crystalline hafnia", "design": {"dopant": "Ce", "codopant": "Pm", "share": 75}, "added_cations_1e14_per_cm2": {"Ce": 1.81, "Pm": 5.44}, "method": "Learned potentials made this structure. NEP89 quenched the two films, and PET-MAD relaxed them, and then, with every mass set to 25 u, melted the middle of the stack at 5000 K, held it at 3200 K for 4.5 ps, cooled it to 1400 K in 9 ps and then to 100 K, and relaxed it. r²SCAN in our DFT code at 500 eV (PAW, Γ point, dipole correction) then relaxed it for up to 12 steps, towards 0.12 eV/Å. Atoms tagged 0 stayed where the potentials put them, and those tagged 2 moved as one body. The undoped stacks' and crystalline oxides' values were calculated beforehand in our DFT code, with the same PAW files. A threshold shift is the vacuum step of a blank, which is the same stack with a layer of HfO₂, less this stack's. The learned potential is poor for open 4f shells, so it melted La in place of Pm, and only the DFT relaxation tells the two apart. There Pm is trivalent, with its 4f electrons held in the core, so their levels are left out of the gap.", "check_against_measurements": "This method missed its check: for six elements, differences between mean shifts were 0.32 V off, where 0.25 was allowed and predicting no change gives 0.44. That supports a large change's direction, and not its size. The other quantities are unchecked. No measured shift was compared for Ce. No measured shift was compared for Pm.", "limits": "There is no silicon channel, gate metal or fixed charge, and the layer was put at the interface by hand. The potentials have no explicit long-range electrostatics. PET-MAD's energies favour large dipoles more than r²SCAN's do, so it probably exaggerates differences between layers. The slab's free faces can set its gap. The melt's height is fixed by an assumed volume for each oxide, which the added thickness mostly repeats.", "note": "This is one small glass. Its step scatters from glass to glass by 0.6 to 1.2 V, depending on the layer, so only the mean of many is a prediction. A state's shares are as our DFT code divides it among the atoms, and another division would give other shares.", "caution": "Some of these results are doubtful; see the notes after them.", "zero_of_the_shifts": "The blank only adds HfO₂ to HfO₂, which should shift nothing, yet its vacuum step lies 0.26 ± 0.05 V from that of the stack with no layer, for an unknown cause. So the zero of these shifts is unsure by about that much, and those from the blank were mostly more negative than the measured ones.", "threshold_shift_of_all_cells_V": {"mean": -0.546, "standard_error": 0.064, "cells": 127, "mean_from_the_stack_with_no_layer": -0.279}, "r2SCAN": {"vacuum_step_hafnia_less_silica_eV": -0.747, "slab_gap_eV": 1.983, "highest_filled_state_shares": {"Si": 0.0, "O": 0.95, "Hf": 0.04, "Ce": 0.0, "Pm": 0.0}, "lowest_empty_state_shares": {"Si": 0.0, "O": 0.06, "Hf": 0.01, "Ce": 0.93, "Pm": 0.0}, "threshold_shift_V": -1.037, "largest_force_left_eV_per_angstrom": 0.494, "dopants": {"Ce": {"effective_coordination_number": 5.07, "oxygen_bond_angstrom": 2.201, "share_of_its_oxygens_on_Si": 0.18, "share_of_its_oxygens_on_Hf": 0.73}, "Pm": {"effective_coordination_number": 5.51, "oxygen_bond_angstrom": 2.353, "share_of_its_oxygens_on_Si": 0.4, "share_of_its_oxygens_on_Hf": 0.6}}, "Si_O_Si_bridges": 43, "oxygens_on_one_Si": 11, "O_O_bonds": 0}, "structure_from_the_learned_potentials": {"cell_angstrom": [10.5, 10.5, 30.0], "elements": "Si Si Si O O Si O Si O O O O O Si O Si O Si O O O Si O O Si O O O O O Si Si Si O Si Si O Si O O O O Si O Si O O O O O Si Si O O O Si Si O O O Si O O Si O O O O O O O O O O Hf O Hf Hf Hf O O Hf O O O O O O Hf Hf O Hf Hf O O Hf Hf O O Hf Hf Hf O O O Hf O Hf O Hf Hf O O O O O Hf O O Hf O O O O O O O O O O Hf O O O O O Hf O O Hf O O O Hf Ce Pm O O Ce O O O Pm Pm O O O Pm O O Pm O O Pm O", "tags": "011111111000010101011101111100100011001111100111110000000001000010010111211122221121122112212122121221212111221211121122111121211211222121222221111111111111111111111", "positions_angstrom": [[6.223, 4.49, 6.857], [5.793, 4.47, 9.817], [8.055, 2.734, 10.943], [6.299, 5.91, 10.2], [9.62, 5.157, 15.134], [1.783, 6.756, 12.265], [1.24, 4.692, 9.606], [8.415, 4.473, 15.983], [0.137, 6.655, 12.285], [4.187, 0.811, 6.206], [7.568, 8.087, 6.308], [6.368, 3.982, 8.385], [7.666, 4.291, 6.109], [4.116, 10.234, 15.553], [9.73, 7.758, 7.789], [2.954, 1.359, 11.5], [4.166, 2.169, 8.401], [7.488, 2.285, 13.834], [9.373, 4.705, 8.044], [3.342, 1.564, 13.033], [6.56, 7.585, 14.833], [4.359, 2.33, 14.079], [4.89, 8.663, 6.662], [8.888, 3.75, 17.362], [9.433, 7.793, 12.025], [5.8, 7.449, 12.003], [8.303, 7.333, 10.971], [7.988, 0.764, 14.035], [3.679, 10.112, 8.5], [10.27, 10.38, 7.517], [7.308, 10.362, 9.727], [9.988, 9.17, 8.531], [6.169, 7.696, 7.117], [6.127, 0.39, 8.682], [6.65, 7.518, 10.49], [2.579, 4.301, 10.472], [9.416, 6.224, 5.76], [9.2, 7.764, 6.255], [9.383, 3.383, 10.229], [2.338, 2.764, 10.97], [2.626, 9.924, 16.164], [10.322, 9.115, 11.484], [1.289, 9.223, 10.746], [8.571, 9.499, 9.208], [10.389, 3.931, 9.056], [6.642, 9.333, 10.801], [7.909, 1.171, 10.508], [6.579, 3.411, 10.783], [2.548, 6.699, 13.71], [8.343, 2.844, 12.543], [9.216, 4.729, 6.413], [3.746, 9.859, 6.88], [6.428, 7.874, 8.741], [5.076, 3.48, 6.252], [2.205, 9.547, 6.34], [0.645, 10.102, 6.184], [0.906, 2.618, 6.514], [0.977, 9.071, 9.151], [0.717, 1.18, 5.712], [4.126, 4.438, 9.973], [3.995, 2.358, 6.78], [5.842, 6.102, 6.819], [2.51, 2.918, 6.388], [4.596, 0.791, 9.163], [4.328, 0.944, 10.735], [0.59, 2.769, 8.134], [10.373, 3.712, 5.838], [1.868, 0.162, 11.26], [10.183, 8.895, 5.489], [8.81, 8.398, 13.392], [4.254, 1.367, 15.406], [2.405, 5.321, 11.741], [9.736, 4.586, 22.689], [9.92, 8.655, 18.781], [7.814, 4.816, 18.836], [0.979, 5.988, 20.734], [0.987, 0.451, 22.982], [6.236, 8.36, 24.079], [2.732, 3.113, 24.081], [6.236, 9.834, 22.69], [4.506, 3.237, 20.738], [9.712, 1.966, 20.408], [6.235, 1.861, 22.496], [6.137, 3.536, 18.772], [5.882, 2.17, 13.494], [4.484, 1.816, 24.454], [0.985, 1.822, 24.454], [4.455, 0.776, 20.702], [6.313, 2.077, 20.294], [9.735, 3.115, 24.082], [2.737, 9.836, 22.696], [9.741, 7.225, 20.349], [6.232, 3.112, 24.081], [9.493, 6.024, 18.721], [0.985, 7.07, 24.455], [9.738, 8.364, 24.083], [2.426, 7.943, 15.441], [2.736, 1.864, 22.496], [0.954, 8.47, 20.843], [4.485, 0.45, 22.981], [4.483, 5.698, 22.975], [8.027, 9.744, 18.85], [6.238, 7.11, 22.492], [4.546, 5.953, 20.892], [7.981, 1.817, 24.453], [0.947, 9.82, 19.424], [3.057, 6.079, 18.823], [2.685, 2.201, 20.293], [7.986, 7.067, 24.448], [0.984, 5.703, 22.979], [6.193, 7.353, 20.403], [0.981, 4.264, 24.508], [8.188, 3.25, 20.15], [0.939, 8.688, 14.254], [1.169, 6.907, 16.457], [4.484, 4.258, 24.502], [6.117, 7.575, 16.82], [0.977, 0.722, 20.915], [9.741, 1.866, 22.498], [2.736, 8.362, 24.081], [4.228, 9.384, 14.181], [6.091, 6.129, 18.694], [4.456, 8.474, 20.6], [8.002, 0.727, 20.845], [7.984, 4.259, 24.504], [7.868, 8.69, 17.058], [9.738, 9.836, 22.695], [7.885, 5.929, 20.761], [2.547, 8.713, 18.842], [6.234, 4.583, 22.689], [2.725, 7.308, 20.388], [2.204, 8.0, 11.304], [4.487, 7.065, 24.448], [2.734, 7.113, 22.494], [9.746, 7.116, 22.495], [2.413, 0.808, 18.775], [7.984, 5.698, 22.977], [7.98, 8.476, 20.419], [2.732, 4.586, 22.693], [7.985, 0.448, 22.982], [4.487, 9.506, 24.506], [7.984, 9.508, 24.507], [0.988, 9.512, 24.511], [4.502, 4.648, 19.292], [4.42, 9.989, 18.918], [9.512, 7.629, 15.865], [7.622, 3.399, 15.008], [3.028, 3.44, 18.698], [10.258, 10.457, 13.887], [6.127, 8.599, 18.73], [4.257, 6.974, 15.932], [10.072, 10.227, 15.878], [0.998, 1.397, 16.788], [1.111, 4.942, 18.298], [5.173, 9.593, 16.608], [6.442, 0.679, 18.826], [0.802, 3.113, 19.969], [4.994, 6.14, 13.846], [1.358, 3.581, 16.372], [9.811, 0.701, 18.782], [1.164, 4.108, 14.34], [7.448, 5.69, 16.57], [0.669, 1.832, 14.381], [6.459, 9.359, 13.302], [3.904, 3.857, 14.227]]}, "structure_after_r2SCAN": {"cell_angstrom": [10.5, 10.5, 30.0], "elements": "Si Si Si O O Si O Si O O O O O Si O Si O Si O O O Si O O Si O O O O O Si Si Si O Si Si O Si O O O O Si O Si O O O O O Si Si O O O Si Si O O O Si O O Si O O O O O O O O O O Hf O Hf Hf Hf O O Hf O O O O O O Hf Hf O Hf Hf O O Hf Hf O O Hf Hf Hf O O O Hf O Hf O Hf Hf O O O O O Hf O O Hf O O O O O O O O O O Hf O O O O O Hf O O Hf O O O Hf Ce Pm O O Ce O O O Pm Pm O O O Pm O O Pm O O Pm O", "tags": "011111111000010101011101111100100011001111100111110000000001000010010111211122221121122112212122121221212111221211121122111121211211222121222221111111111111111111111", "positions_angstrom": [[6.223, 4.49, 6.857], [5.78, 4.442, 9.815], [8.061, 2.721, 10.909], [6.284, 5.883, 10.126], [9.526, 4.947, 14.745], [1.673, 6.677, 12.224], [1.234, 4.733, 9.565], [8.49, 4.173, 15.729], [0.048, 6.528, 12.135], [4.187, 0.811, 6.206], [7.568, 8.087, 6.308], [6.368, 3.982, 8.385], [7.666, 4.291, 6.109], [3.956, 10.273, 15.084], [9.73, 7.758, 7.789], [2.897, 1.363, 11.449], [4.166, 2.169, 8.401], [7.49, 2.028, 13.7], [9.373, 4.705, 8.044], [3.199, 1.801, 12.956], [6.37, 7.342, 14.634], [4.416, 2.363, 13.947], [4.89, 8.663, 6.662], [9.158, 3.549, 17.093], [9.371, 7.706, 11.977], [5.679, 7.421, 11.864], [8.254, 7.299, 10.896], [8.007, 0.505, 13.816], [3.679, 10.112, 8.5], [10.27, 10.38, 7.517], [7.31, 10.36, 9.723], [9.988, 9.17, 8.531], [6.169, 7.696, 7.117], [6.127, 0.39, 8.682], [6.605, 7.486, 10.439], [2.551, 4.263, 10.426], [9.416, 6.224, 5.76], [9.2, 7.764, 6.255], [9.402, 3.398, 10.24], [2.234, 2.707, 10.798], [2.442, 9.879, 15.507], [10.292, 9.038, 11.5], [1.255, 9.182, 10.761], [8.571, 9.499, 9.208], [10.389, 3.931, 9.056], [6.652, 9.338, 10.797], [7.943, 1.184, 10.421], [6.581, 3.394, 10.773], [2.325, 6.654, 13.713], [8.343, 2.742, 12.5], [9.216, 4.729, 6.413], [3.746, 9.859, 6.88], [6.428, 7.874, 8.741], [5.076, 3.48, 6.252], [2.205, 9.547, 6.34], [0.645, 10.102, 6.184], [0.906, 2.618, 6.514], [0.977, 9.071, 9.151], [0.717, 1.18, 5.712], [4.11, 4.408, 9.981], [3.995, 2.358, 6.78], [5.842, 6.102, 6.819], [2.51, 2.918, 6.388], [4.596, 0.791, 9.163], [4.292, 0.956, 10.726], [0.59, 2.769, 8.134], [10.373, 3.712, 5.838], [1.848, 0.112, 11.296], [10.183, 8.895, 5.489], [8.703, 8.191, 13.357], [4.172, 1.409, 15.254], [2.368, 5.239, 11.749], [9.415, 4.595, 22.222], [9.551, 8.677, 18.366], [7.573, 4.842, 18.454], [0.689, 5.995, 20.286], [0.666, 0.46, 22.515], [5.915, 8.368, 23.612], [2.411, 3.122, 23.614], [5.915, 9.842, 22.223], [4.231, 3.254, 20.297], [9.391, 1.965, 19.978], [5.914, 1.87, 22.029], [5.875, 3.596, 18.335], [5.893, 1.963, 13.345], [4.163, 1.825, 23.987], [0.665, 1.83, 23.987], [4.089, 0.797, 20.226], [6.015, 2.12, 19.838], [9.415, 3.124, 23.614], [2.416, 9.845, 22.228], [9.451, 7.272, 19.901], [5.912, 3.12, 23.614], [9.23, 6.036, 18.318], [0.665, 7.078, 23.988], [9.418, 8.373, 23.616], [2.082, 7.833, 15.575], [2.415, 1.872, 22.029], [0.697, 8.502, 20.281], [4.165, 0.458, 22.514], [4.162, 5.706, 22.507], [7.714, 9.773, 18.453], [5.918, 7.118, 22.025], [4.262, 5.979, 20.423], [7.661, 1.825, 23.985], [0.622, 9.838, 18.83], [2.788, 6.109, 18.368], [2.376, 2.197, 19.85], [7.666, 7.075, 23.981], [0.664, 5.711, 22.511], [5.878, 7.399, 19.964], [0.661, 4.272, 24.041], [7.873, 3.254, 19.749], [0.543, 8.343, 14.358], [0.725, 6.828, 16.495], [4.163, 4.266, 24.035], [5.775, 7.667, 16.524], [0.668, 0.695, 20.423], [9.421, 1.874, 22.03], [2.416, 8.37, 23.614], [4.379, 9.695, 13.659], [5.843, 6.206, 18.204], [4.091, 8.517, 20.094], [7.668, 0.721, 20.385], [7.663, 4.268, 24.036], [7.602, 8.667, 16.657], [9.417, 9.845, 22.227], [7.545, 5.936, 20.289], [2.221, 8.711, 18.174], [5.914, 4.592, 22.222], [2.42, 7.346, 19.898], [2.148, 7.926, 11.296], [4.166, 7.073, 23.981], [2.414, 7.122, 22.027], [9.426, 7.124, 22.028], [2.052, 0.87, 18.258], [7.664, 5.707, 22.51], [7.68, 8.482, 20.026], [2.412, 4.594, 22.226], [7.665, 0.456, 22.514], [4.167, 9.515, 24.039], [7.663, 9.517, 24.04], [0.667, 9.52, 24.044], [4.214, 4.661, 18.839], [4.089, 10.081, 18.425], [9.17, 7.296, 15.649], [7.693, 2.96, 14.994], [2.719, 3.469, 18.333], [10.311, 10.33, 14.024], [5.847, 8.712, 18.379], [3.971, 7.004, 15.72], [10.176, 10.31, 15.995], [0.437, 1.886, 16.726], [0.838, 4.955, 18.001], [4.898, 9.547, 16.225], [6.104, 0.757, 18.364], [0.463, 3.06, 19.416], [4.705, 6.16, 13.64], [1.38, 3.827, 16.041], [9.437, 0.73, 18.374], [1.048, 3.994, 14.014], [7.502, 5.329, 16.336], [0.382, 1.898, 14.335], [6.507, 9.193, 13.171], [4.19, 3.944, 14.052]]}, "notes_on_the_results": {"known_limit": "Where our DFT code holds a lanthanide's 4f shell in the core, it uses pslibrary's PAW files with an added f projector. That projector was set by agreement with VASP, so a repeat in VASP isn't wholly independent. "}, "run_times": ["melt and quench of 2 cells with the learned potential PET-MAD, 64 runs (165 atoms): 2,588 to 6,067 s each on 4 vCPUs (AMD EPYC, Intel Xeon).", "r²SCAN relaxation in our DFT code, 128 runs (165 atoms): 529 to 2,604 s each on 16 vCPUs (AMD EPYC, Intel Xeon).", "HSE06 single point in our DFT code, 4 runs (165 atoms): 817 to 1,322 s each on 16 vCPUs (AMD EPYC, Intel Xeon)."]}